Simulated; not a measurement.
{"formula": "Ag3NbS4", "space_group": "P-43m", "property": "Seebeck coefficient against doping and temperature", "of": {"carriers": "holes"}, "method": {"name": "Boltzmann equation at a constant relaxation time, on r²SCAN's bands with spin–orbit coupling and without rVV10", "program": "The DFT code and BoltzTraP2 26.3.1", "known_error": "In our only tests with gaps over 1 eV in r²SCAN, on three oxides and TiCoSb, whose gaps reach 2.2 eV, it fell short of all 14 measured coefficients, typically by a third."}, "notes": ["BoltzTraP2 interpolated the bands from 70 k-points that symmetry leaves distinct, and misses further points near the edges by about 1 meV.", "Each mass is that of one parabolic band with as many holes and the same conductivity or Seebeck coefficient.", "While one sign of carrier conducts, the coefficient depends on how the relaxation time changes with energy, and not on its length. The second set of values has scattering in proportion to the density of states, which in doped crystals missed measurements by more, nearly always falling short, and sometimes had the wrong sign.", "Doping only moves the Fermi level in the static crystal's bands, which is crude at 10²¹ per cm³. Phonon drag and polarons are left out, and whether the crystal can be so doped or so heated isn't calculated.", "The remaining notes are on the crystal's structure and ground state.", "r²SCAN+rVV10 puts Cu's and Ag's filled d levels too high, so such a compound's gap is typically 0.6 to 1.1 eV too narrow, and can close."], "caution": "Some of these results are doubtful; see the notes after them.", "values": {"net_doping_per_cm3": [1e+18, 1e+19, 1e+20, 1e+21], "seebeck_coefficient_microvolt_per_K": {"300 K": [541, 349, 193, 75], "600 K": [682, 485, 294, 125], "900 K": [739, 540, 344, 158]}, "seebeck_coefficient_with_scattering_by_density_of_states_microvolt_per_K": {"300 K": [422, 231, 87, 45], "600 K": [565, 369, 191, 81], "900 K": [648, 450, 261, 109]}, "conductivity_over_relaxation_time_1e18_per_ohm_m_s": {"300 K": [0.029, 0.28, 2.8, 27], "600 K": [0.027, 0.27, 2.7, 25], "900 K": [0.025, 0.25, 2.5, 23]}, "undoped_seebeck_coefficient_microvolt_per_K": {"900 K": 536}, "undoped_seebeck_coefficient_with_scattering_by_density_of_states_microvolt_per_K": {"900 K": 764}, "undoped_conductivity_over_relaxation_time_1e18_per_ohm_m_s": {"900 K": 0.00016}, "undoped_carriers_of_each_sign_per_cm3": {"900 K": 4600000000000000.0}, "fermi_level_below_the_valence_band_top_eV": {"300 K": [-0.08, -0.02, 0.05, 0.19], "600 K": [-0.25, -0.13, 0.0, 0.17], "900 K": [-0.44, -0.26, -0.08, 0.14]}, "conductivity_mass_in_electron_masses": {"300 K": [0.99, 1.0, 1.0, 1.1], "600 K": [1.0, 1.0, 1.1, 1.1], "900 K": [1.1, 1.1, 1.1, 1.2]}, "seebeck_mass_in_electron_masses": {"300 K": [1.4, 1.5, 1.9, 2.6], "600 K": [2.2, 2.2, 2.3, 2.4], "900 K": [2.2, 2.2, 2.2, 2.2]}, "highest_power_factor_over_relaxation_time_1e10_W_per_m_K2_s": {"300 K": 16, "600 K": 40, "900 K": 58}, "doping_at_that_power_factor_per_cm3": {"300 K": 6e+20, "600 K": 7e+20, "900 K": 9e+20}, "seebeck_coefficient_at_that_power_factor_microvolt_per_K": {"300 K": 99, "600 K": 146, "900 K": 167}, "with_a_coefficient_of_at_least_100_microvolt_per_K": {"highest_power_factor_over_relaxation_time_1e10_W_per_m_K2_s": {"300 K": 16}, "doping_at_that_power_factor_per_cm3": {"300 K": 6e+20}, "seebeck_coefficient_at_that_power_factor_microvolt_per_K": {"300 K": 101}}, "gap_of_these_bands_eV": 1.81}, "structure": {"cell": {"a": 5.988}, "sites": [["Ag", "3c", 0, 0.5, 0.5], ["Nb", "1b", 0.5, 0.5, 0.5], ["S", "4e", 0.2741, 0.2741, 0.2741]], "relaxed_in": "r²SCAN+rVV10", "starting_structure": "a calculated one, made by putting other elements into a structure from the Materials Project or the Crystallography Open Database and relaxing it with the learned potential PET-OMat"}, "ground_state": {"method": "r²SCAN+rVV10", "program": "dft", "energy_above_hull_meV_per_atom": 41, "magnetic_order": "none"}, "notes_on_the_results": {"notes": ["The bands have a gap of 1.81 eV, against a gap of 1.86 eV without spin–orbit coupling.", "Within 0.3 eV of their top, the valence bands have maxima at R (one valley) and at R (one valley, shared by 2 bands, 0.07 eV lower). Valleys with a barrier of under 15 meV between them count as one.", "The undoped values hang on the gap, and the coefficient above all on the assumption that electrons and holes have the same relaxation time. At 900 K they hold only for a perfect crystal, since a real one's defects can outnumber so few carriers. At 900 K the coefficient can be tens of μV/K off, since the sums count no state over 18 kT from the Fermi level. At 300 and 600 K the gap is too wide for the sums to give them.", "The highest power factor is sought among the dopings of 10¹⁷ to 10²¹ per cm³ that give the coefficient the carriers' own sign, and leave the Fermi level within 0.5 eV of the gap. At 300 K its coefficient is under 100 μV/K in size, so the carriers' own conduction of heat would leave a poor thermoelectric."]}, "run_times": {"this_property": ["r²SCAN single point, 2 runs (8 atoms): 8 s (54 k-points) and 12 s (256 k-points) on 4 vCPUs (AMD EPYC).", "r²SCAN single point with band energies, 2 runs (8 atoms, 54 k-points): 11 s (bands at 19 k-points) and 13 s (bands at 13 k-points) on 4 vCPUs (AMD EPYC).", "r²SCAN+SOC single point with band energies, 2 runs (8 atoms, 54 k-points): 10 s (bands at 19 k-points) and 32 s (bands at 91 k-points) on 16 vCPUs (Intel Xeon).", "BoltzTraP2, band interpolation and Boltzmann transport (8 atoms, 18 bands, 70 irreducible k-points): 7 s on 4 vCPUs (AMD EPYC).", "BoltzTraP2, band interpolation and search for valleys (8 atoms, 18 bands, 70 irreducible k-points): 3 s on 4 vCPUs (AMD EPYC).", "Together these used 15 vCPU-minutes."]}}